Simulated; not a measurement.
{"formula": "Y4SbSe2", "space_group": "Cmcm", "property": "plasma frequency and Fermi velocity", "method": {"name": "r²SCAN+rVV10", "program": "The DFT code and BoltzTraP2 26.3.1", "known_error": "In our tests on 28 metals, its plasma frequencies missed the measured ones by 13% in the median and were mostly too high, most of all in the magnets Fe and FeSn, at 1.7 and 2.6 times the measured."}, "notes": ["BoltzTraP2 interpolated the bands from 258 irreducible k-points. The sums over the Fermi surface are at 300 K, without spin–orbit coupling. The plasma frequency is Drude's, unscreened. All electrons are taken to have one mean free path λ, which isn't calculated. Correlations that make electrons heavier are left out."], "structure": {"cell": {"a": 4.108, "b": 13.184, "c": 13.662}, "sites": [["Y", "4a", 0, 0, 0], ["Y", "4c", 0, 0.4352, 0.25], ["Y", "8f", 0, 0.2716, 0.6219], ["Sb", "4c", 0, 0.1053, 0.25], ["Se", "8f", 0, 0.3641, 0.0601]], "relaxed_in": "r²SCAN+rVV10", "starting_structure": "a calculated one from the Alexandria database"}, "values": {"plasma_frequency_eV": 2.08, "rms_fermi_velocity_1e5_m_per_s": 2.71, "resistivity_times_mean_free_path_1e-16_ohm_m2": 34.2, "lowest_plasma_frequency_eV": 1.97, "highest_plasma_frequency_eV": 2.15, "resistivity_times_mean_free_path_along_best_axis_1e-16_ohm_m2": 31.9, "resistivity_times_mean_free_path_along_worst_axis_1e-16_ohm_m2": 37.6}, "ground_state": {"method": "r²SCAN+rVV10", "program": "dft", "energy_above_hull_meV_per_atom": 30, "magnetic_order": "none"}, "notes_on_the_results": {"notes": ["The plasma frequency is 2.15 eV along a, 2.11 along b and 1.97 along c, with a root mean square of 2.08. On their own k-mesh, these sums have 0.60 states per eV and atom at the Fermi level.", "The resistivity times λ is 31.9 × 10⁻¹⁶ Ω m² along a, 33.6 along b and 37.6 along c, with a harmonic mean of 34.2."]}, "run_times": {"this_property": ["r²SCAN+rVV10 single point with band energies, 5 runs (14 atoms, 180 k-points): from 12 s (bands at 114 k-points) to 35 s (bands at 50 k-points) on 16 vCPUs, summing to 1.7 min.", "BoltzTraP2, band interpolation and Boltzmann transport, 3 runs (14 atoms, 7 bands): from 2 s (114 irreducible k-points) to 3 s (258 irreducible k-points) on 4 vCPUs (Intel Xeon), summing to 8 s.", "Together these used 28 vCPU-minutes."]}}